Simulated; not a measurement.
{"formula": "Sr2CdO2Br2", "space_group": "C2/m", "property": "refractive index and optical absorption", "method": {"name": "r²SCAN by independent particles, moved to HSE06's gap, without excitons, local fields, phonons or spin–orbit coupling", "program": "dft", "known_error": "In our tests on 54 crystals with direct gaps over 1.2 eV, it missed the refractive index measured below the gap by 3% on average, while Abbe numbers were about a quarter too high, and absorption near the edge was often only half the measured."}, "notes": ["The remaining notes are on the crystal's structure and ground state.", "The gap in r²SCAN is typically 20 to 30% too narrow, by our tests."], "structure": {"cell": {"a": 12.226, "b": 4.031, "c": 7.83, "beta": 122.52}, "sites": [["Sr", "4i", 0.1966, 0, 0.7682], ["Cd", "2a", 0, 0, 0], ["O", "4i", 0.1857, 0, 0.0699], ["Br", "4i", 0.426, 0, 0.6449]], "relaxed_in": "r²SCAN", "starting_structure": "a guess, made by putting other elements into another crystal's structure, and relaxing or resizing it with learned potentials"}, "values": {"refractive_index_at_long_wavelengths": 1.87, "electronic_permittivity": 3.51, "refractive_index_at_589_nm": 1.91, "refractive_index_at_589_nm_by_polarisation": {"at 54° from a": 1.9, "along b": 1.91, "at 22° from c": 1.93}, "birefringence_at_long_wavelengths": 0.03, "birefringence_at_589_nm": 0.034, "abbe_number": 32, "onset_of_direct_absorption_at_1_per_μm_eV": 4.74, "onset_above_band_gap_eV": 0.28, "onset_of_direct_absorption_at_10_per_μm_eV": 5.46, "direct_absorption_at_589_nm_per_μm": 0, "efficiency_of_an_ideal_solar_cell_0.5_μm_thick_by_direct_absorption_percent": 0.0}, "ground_state": {"method": "r²SCAN", "program": "dft", "energy_above_hull_meV_per_atom": 0, "magnetic_order": "none"}, "notes_on_the_results": {"notes": ["Every transition is moved up by 0.79 eV, which makes the least direct gap 4.69 eV, as in HSE06. The band gap in HSE06 is 4.46 eV, and without phonons nothing is absorbed between the two.", "The transition across r²SCAN's least direct gap, at Γ, is allowed: its Kane energy 2|p|²/m is 2.08 eV, as a mean over polarisations. Another strong transition lies only 0.14 eV higher, and isn't counted.", "Some polarisation reaches 1 per μm at 4.70 eV, and at 5.22 eV all of them do, a spread of 0.52 eV. The first polarisation lies at 4° from c and the last nearly perpendicular to the bc plane, 86° apart.", "Up to 12 eV, the mean ε₂, smoothed by 0.1 eV, has peaks of 5.6 at 7.5 eV and 5.9 at 8.9 eV.", "The onsets share the error of HSE06's gap. In our tests on crystals other than halides to which it gave 4 to 6 eV, HSE06 missed 14 measured band gaps by 0.4 eV on average, nearly always too narrow, and 28 edges of absorption by as much, either way."]}, "run_times": {"this_property": ["HSE06 single point with band energies (7 atoms, 36 k-points, bands at 4 k-points): 8 s on 16 vCPUs (Intel Xeon).", "r²SCAN single point with independent-particle optics (7 atoms, 108 k-points, 74 bands, k·p interpolation between the k-points): 21 s on 4 vCPUs (AMD EPYC).", "r²SCAN single point with independent-particle optics (7 atoms, 108 k-points, 1 k-point for the optics, 26 empty bands): 7 s on 4 vCPUs (AMD EPYC).", "Together these used 4.0 vCPU-minutes."]}}